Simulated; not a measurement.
{"formula": "Sr3Ga2O6", "space_group": "I4/mmm", "property": "point defect", "of": {"defect": "interstitial O"}, "method": {"name": "r²SCAN supercell at one k-point, searched from several starting structures in PBEsol, corrected for its size, and set against HSE06's band edges", "program": "VASP 6.6.1, with our DFT code for the band edges and the permittivity, and pydefect 0.10.1 for the correction", "known_error": "This sort of defect wasn't checked systematically, but donors' levels deeper than 0.1 eV were 0.4 eV from measured ones on average, and anion vacancies' 0.6 eV, and localised holes were up to 0.8 eV too deep; formation energies were 0.5 eV off for Schottky and Frenkel pairs, nearly all in halides, and a like calculation of neutral oxygen vacancies was 0.8 eV off."}, "notes": ["Charges from 0 to −2 were calculated, in a supercell of 99 atoms whose images lie 11.6 Å apart. There, at one mean-value k-point, away from Γ, VASP relaxed nine defect structures with PBEsol, and then, with r²SCAN, the best at each charge that the defect held. A relaxation stops, often at its first step in the second functional, once it is predicted to gain under 4 meV more in the first or 8 meV in the second, and that gain is counted. One that runs out of steps may have up to 50 meV left. The size correction (after Kumagai and Oba) uses a static permittivity of 11.2 to 17.3 by axis.", "Only its likeliest places were calculated, so a lower one may have been missed. Only the nearest neighbours are listed, so longer bonds may be left out. HSE06 often makes so wide a gap too narrow, by a few tenths of an eV or, in the widest, by over 2 eV, so levels may lie further from one edge or both than is given, and one just inside the true gap may be missed. The edges' error also passes into the formation energies of charged states, and of those with a shallow or localised carrier.", "The remaining notes are on the crystal's structure and ground state.", "The gap in r²SCAN is typically 20 to 30% too narrow, by our tests."], "caution": "Some of these results are doubtful; see the notes after them.", "structure": {"cell": {"a": 3.851, "c": 20.169}, "sites": [["Sr", "2a", 0, 0, 0], ["Sr", "4e", 0, 0, 0.1816], ["Ga", "4e", 0, 0, 0.3962], ["O", "4e", 0, 0, 0.3037], ["O", "8g", 0, 0.5, 0.0845]], "relaxed_in": "r²SCAN", "starting_structure": "a calculated one from the Open Quantum Materials Database"}, "values": {"host_band_gap_eV": 2.85, "stable_charges": [0, -1, -2], "further_charges_may_be_stable": true, "transition_levels": [{"charges": "0/-1", "above_valence_band_eV": null, "below_conduction_band_eV": null}, {"charges": "-1/-2", "above_valence_band_eV": 0.86, "below_conduction_band_eV": 1.99, "kind": "hole localised at the defect"}], "formation_energy_with_fermi_level_at_valence_band_top_eV": {"0": 2.25, "-1": 2.34, "-2": 3.2}, "formation_energy_with_fermi_level_in_mid_gap_eV": 0.35, "growth_for_these_energies": {"favours_the_defect": "most", "chemical_potentials_from_elements_at_0_K_eV": {"O": -1.1}, "in_equilibrium_with": ["the phases into which the crystal would decompose, in its place", "O₂ gas at 1000 K and 1 bar"]}, "opposite_growth": {"chemical_potentials_from_elements_at_0_K_eV": {"O": -3.78}, "in_equilibrium_with": ["the phases into which the crystal would decompose, in its place", "solid Sr₄Ga₂O₇ (structure by analogy)", "solid Sr₂Ga₂O₅ from the Materials Project", "solid SrGa₄ from the Materials Project"], "adds_to_formation_energy_eV": 2.68}, "unpaired_electrons": {"0": 0, "-1": 1, "-2": 0}, "capture_of_a_carrier": {"charge_before": -1, "captures": "electron", "zero_phonon_line_eV": 1.99, "relaxation_energy_eV": 0.97, "mean_phonon_energy_meV": 55, "huang_rhys_factor": 17.5, "classical_barrier_to_nonradiative_capture_eV": 0.27, "emission_peak_if_radiative_eV": 1.02, "emission_width_at_300_K_eV": 0.61}}, "ground_state": {"method": "r²SCAN", "program": "our DFT code", "energy_above_hull_meV_per_atom": 16, "magnetic_order": "none"}, "notes_on_the_results": {"notes": ["Aligned by the mean electrostatic potential, HSE06's valence-band top lies 0.83 eV below r²SCAN's, and its conduction-band bottom 0.26 eV above r²SCAN's, whose gap is 1.75 eV with the supercell's settings. Unless it is said below, a deep level stays put while those edges move, so its depth changes by that edge's shift.", "The level (0/−1) isn't settled, since if the localised hole comes out too deep, it comes out too near the valence band. The crossing (0/−2) doesn't depend on that, and lies 0.48 eV above the valence-band top. At the level (−1/−2) the hole is localised on a single O (one with 2 Ga and 4 Sr neighbours). Its energy is taken from the orbital that it empties, in the distorted cell with that orbital filled, since r²SCAN would spread it out, and moves with the valence-band top from r²SCAN to HSE06.", "At a charge of −2, it has 2 Ga at 1.91 Å and 4 Sr at 2.61 Å. At a charge of 0, it has 1 O at 1.50 Å. At a charge of −1 the defect has the localised hole. 67% of its orbital is on one O, with 13% in all on two more O nearby. The first O's 2 bonds to Ga, of 1.91 Å, lengthen by 0.08 Å, and its 4 bonds to Sr, of 2.61 Å, lengthen by 0.06 Å.", "These energies put the crystal 16 meV per atom above its competing phases of other formulas, which is within the functional's error, so it is taken as level with them, which narrows the chemical potentials' range or fixes them. From its element at 0 K, whatever else that would form, it costs 1.10 eV less.", "At a charge of −1 the defect can capture an electron from the conduction-band bottom, which frees 1.99 eV. The atoms then move, by 2.1 amu^½ Å in mass-weighted distance, and give 0.97 eV to phonons, so the emission peaks at 1.02 eV. Of that relaxation, 0.34 eV is the correction for the cell's size, mostly for the ions' polarisation beyond it. The motion and its forces are only those within the cell. By the forces that set off that motion, the phonons' mean energy is 55 meV, and so the Huang–Rhys factor is 18. That makes the band 0.54 eV wide at half its height in the cold, and 0.61 eV at 300 K. The two states' parabolas cross 0.27 eV up, which is the classical barrier to capture without light. Any error in HSE06's gap passes into these energies. Stiff modes rule the phonons' mean energy, so the Huang–Rhys factor is a lower bound. In our tests in GaN, this method's emission peaks were 0.15 to 0.9 eV too low.", "No run was made at a positive charge, since the search stops where PBEsol shows no level of the defect's own for more holes, so such a state isn't ruled out.", "By this method a hole also traps itself in the perfect crystal, by perhaps 0.24 eV, so no more than the rest of its depth binds it to the defect.", "These numbers aren't settled, and are only for information. Counted from the valence-band top, the runs put the level (0/−1) at 0.09 eV.", "O₂ is taken as no richer than at 1000 K and 1 bar, and all else is at 0 K. With the Fermi level less than 1.25 eV below the conduction-band bottom its energy is below zero, so it would form until it had pushed the Fermi level back."]}, "run_times": {"this_property": ["Our DFT code, r²SCAN single point (11 atoms, 72 k-points): 7 s on 4 vCPUs (AMD EPYC).", "Our DFT code, HSE06 single point with band energies (11 atoms, 72 k-points, bands at 1 k-point): 27 s on 16 vCPUs (AMD EPYC).", "Our DFT code, r²SCAN single point with band energies (11 atoms, 144 k-points, bands at 4 k-points): 6 s on 4 vCPUs (AMD EPYC).", "Our DFT code, r²SCAN DFPT Γ-point phonons, permittivity and Born charges with their ground state (11 atoms, 100 k-points, further k-points of its own for the field's response): 22 s on 16 vCPUs (AMD EPYC).", "pydefect, finite-size charge corrections, 12 runs: 2 to 4 s each on 4 vCPUs (Intel Xeon), summing to 29 s.", "Its runs, timed or not, include those on the perfect crystal, and any on an element, but not those behind its hull of competing phases."]}}